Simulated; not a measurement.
{"formula": "PrPt", "space_group": "Cmcm", "property": "surface energy and work function", "of": {"face": "(0 1 0)", "termination": "Pr, with Pt at 0.54 Å beneath it as cut"}, "method": {"name": "r²SCAN on a slab", "program": "our DFT code", "known_error": "In our r²SCAN tests, work functions were 0.2 eV too low on average and up to 0.7 (37 faces of 16 crystals), and five elements' mean surface energies within 21% of measurement; compounds' are untested."}, "notes": ["The surface stress is rough: in our test on one face of a metal, it went from 0.8 to 1.9 N/m with the mesh and the thickness.", "The cut breaks 22.2 Pr–Pr (3.90 Å) and 11.1 Pr–Pt (3.01 Å) bonds per nm², for the two new faces together.", "The slab is bare and stoichiometric. A learned potential (PET-OMat) chose its cut and starting positions, from which r²SCAN relaxed it. A reconstruction may have been missed, and no other thickness was tried.", "The values leave out spin–orbit coupling.", "The remaining notes are on the crystal's structure and ground state.", "Pr is calculated as trivalent, with its 4f electrons held in the core, so their moment and levels are left out. Its PAW file is pslibrary's, regenerated with an added f projector that was set by agreement with VASP.", "The ground state's values with spin–orbit coupling are our DFT code's without it, plus the changes that VASP finds in r²SCAN, since our DFT code can't add it with our PAW files that hold 4f electrons in the core."], "caution": "The crystal's structure or ground state is in some doubt; see the notes after the results.", "values": {"surface_energy_J_per_m2": 0.94, "work_function_eV": 2.61, "tensile_surface_stress_averaged_over_directions_N_per_m": 1.7, "outer_atoms_move_out_from_slab_middle_A": {"Pr": -0.06}}, "structure": {"cell": {"a": 3.955, "b": 10.936, "c": 4.563}, "sites": [["Pr", "4c", 0, 0.137, 0.25], ["Pt", "4c", 0, 0.4126, 0.25]], "relaxed_in": "r²SCAN", "starting_structure": "a calculated one from the Materials Project", "slab": {"atoms": 12, "thickness_A": 16.4, "surface_cell": {"a": 3.96, "b": 4.56, "gamma": 90.0}}}, "ground_state": {"method": "r²SCAN", "program": "our DFT code", "energy_above_hull_meV_per_atom": 5, "magnetic_order_without_4f_moments": "none"}, "notes_on_the_results": {"notes": ["The remaining notes are on the crystal's structure and ground state.", "The crystal lies 5 meV per atom above another structure of this formula, one from the Materials Project in space group Pnma."]}, "run_times": {"this_property": ["The learned potential PET-OMat, first guess at the structure, which DFT may not use (4 atoms): 12 s on 4 vCPUs (AMD EPYC).", "The learned potential PET-OMat, screening and relaxations of candidate slabs, 3 runs (at most 112 atoms): from 25 s (1 face) to 93 s (13 faces) on 16 vCPUs (AMD EPYC), summing to 2.5 min.", "Our DFT code, r²SCAN relaxation in a fixed cell, 4 runs (cell with vacuum, 4 steps): from 22 s (12 atoms, 100 k-points) to 27 s (16 atoms, 56 k-points) on 16 vCPUs (AMD EPYC), summing to 98 s.", "Our DFT code, r²SCAN single point, 4 runs (cell with vacuum): from 17 s (12 atoms, 196 k-points) to 30 s (16 atoms, 120 k-points) on 16 vCPUs (AMD EPYC), summing to 93 s.", "Our DFT code, r²SCAN single point, 3 runs (4 atoms): from 28 s (2,940 k-points) to 40 s (2,160 k-points) on 4 vCPUs (AMD EPYC), summing to 1.8 min.", "Together these used 98 vCPU-minutes.", "These runs were for 4 cuts of its faces together."]}}